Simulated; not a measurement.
{"material": "amorphous SiO₂/largely crystalline HfO₂ with an oxide layer of 75% Ac and 25% Ce", "family": "dipole layers between amorphous silica and largely crystalline hafnia", "design": {"dopant": "Ac", "codopant": "Ce", "share": 25}, "added_cations_1e14_per_cm2": {"Ac": 5.44, "Ce": 1.81}, "method": "Learned potentials made this structure. NEP89 quenched the two films, and PET-MAD relaxed them, and then, with every mass set to 25 u, melted the middle of the stack at 5000 K, held it at 3200 K for 4.5 ps, cooled it to 1400 K in 9 ps and then to 100 K, and relaxed it. r²SCAN at 500 eV (PAW, Γ point, dipole correction) then relaxed it for up to 12 steps, towards 0.12 eV/Å. Atoms tagged 0 stayed where the potentials put them, and those tagged 2 moved as one body. The undoped stacks' and crystalline oxides' values were calculated beforehand in the DFT code, with the same PAW files. A threshold shift is the vacuum step of a blank, which is the same stack with a layer of HfO₂, less this stack's.", "check_against_measurements": "This method missed its check: for six elements, differences between mean shifts were 0.32 V off, where 0.25 was allowed and predicting no change gives 0.44. That supports a large change's direction, and not its size. The other quantities are unchecked. No measured shift was compared for Ac. No measured shift was compared for Ce.", "limits": "There is no silicon channel, gate metal or fixed charge, and the layer was put at the interface by hand. The potentials have no explicit long-range electrostatics. PET-MAD's energies favour large dipoles more than r²SCAN's do, so it probably exaggerates differences between layers. The slab's free faces can set its gap. The melt's height is fixed by an assumed volume for each oxide, which the added thickness mostly repeats.", "note": "This is one small glass. Its step scatters from glass to glass by 0.6 to 1.2 V, depending on the layer, so only the mean of many is a prediction. A state's shares are as the DFT code divides it among the atoms, and another division would give other shares.", "zero_of_the_shifts": "The blank only adds HfO₂ to HfO₂, which should shift nothing, yet its vacuum step lies 0.26 ± 0.05 V from that of the stack with no layer, for an unknown cause. So the zero of these shifts is unsure by about that much, and those from the blank were mostly more negative than the measured ones.", "threshold_shift_of_all_cells_V": {"mean": -0.518, "standard_error": 0.067, "cells": 126, "mean_from_the_stack_with_no_layer": -0.249}, "r2SCAN": {"vacuum_step_hafnia_less_silica_eV": -1.15, "slab_gap_eV": 1.736, "highest_filled_state_shares": {"Si": 0.01, "O": 0.93, "Hf": 0.02, "Ac": 0.02, "Ce": 0.02}, "lowest_empty_state_shares": {"Si": 0.0, "O": 0.04, "Hf": 0.0, "Ac": 0.0, "Ce": 0.96}, "threshold_shift_V": -0.39, "largest_force_left_eV_per_angstrom": 0.089, "dopants": {"Ac": {"effective_coordination_number": 5.7, "oxygen_bond_angstrom": 2.555, "share_of_its_oxygens_on_Si": 0.5, "share_of_its_oxygens_on_Hf": 0.46}, "Ce": {"effective_coordination_number": 4.82, "oxygen_bond_angstrom": 2.228, "share_of_its_oxygens_on_Si": 0.33, "share_of_its_oxygens_on_Hf": 0.44}}, "Si_O_Si_bridges": 40, "oxygens_on_one_Si": 16, "O_O_bonds": 0}, "structure_from_the_learned_potentials": {"cell_angstrom": [10.5, 10.5, 30.0], "elements": "Si O Si O O O O Si Si Si O Si Si O O O O O Si O O O Si Si O O Si O O Si Si O Si O O O O O Si O O Si O O O O O Si Si O O O O Si Si O O O O O O Si Si O O O O Si O Si O O O Hf Hf O Hf Hf O Hf Hf O O O O O O O O O Hf Hf Hf O O O O O O O Hf Hf Hf Hf O O O O Hf O O O Hf O O Hf O O O O O Hf O O O O O Hf O O O O Hf O Hf Hf Hf Hf O O O O O Hf O Ac O Ac Ac Ac O Ac O O O Ce O O O O O Ce Ac O O", "tags": "111110010000110110011101010101100001001110000101001011000001110010111011222111211211211111222111121211121212111112122212112122121112111112111221111111111111111111111", "positions_angstrom": [[7.539, 5.316, 9.565], [0.233, 3.841, 13.206], [5.973, 3.038, 16.951], [4.98, 9.633, 10.631], [7.349, 1.132, 9.594], [4.228, 0.771, 5.957], [3.615, 0.023, 8.312], [0.02, 5.072, 9.434], [8.544, 1.323, 6.073], [1.654, 8.799, 6.578], [7.317, 7.693, 6.055], [6.32, 3.353, 6.11], [3.744, 1.42, 13.766], [6.641, 3.908, 9.812], [10.498, 6.438, 8.499], [7.693, 6.066, 11.005], [0.326, 1.543, 11.828], [3.289, 8.769, 6.408], [4.272, 9.977, 6.927], [5.069, 6.832, 9.86], [6.424, 0.995, 12.238], [8.973, 4.514, 9.309], [1.027, 1.058, 5.789], [6.279, 2.384, 9.193], [3.034, 5.487, 7.974], [5.053, 1.826, 10.096], [7.544, 6.204, 6.697], [2.56, 0.609, 14.549], [8.376, 9.32, 7.938], [8.073, 6.632, 12.551], [5.131, 0.658, 11.3], [3.107, 3.1, 7.084], [0.102, 6.146, 6.919], [7.594, 2.522, 5.525], [7.888, 10.376, 5.658], [8.563, 8.179, 12.558], [9.104, 5.886, 6.39], [1.35, 9.315, 8.119], [0.482, 0.245, 10.954], [9.69, 0.116, 9.92], [8.765, 0.19, 13.021], [2.081, 4.222, 7.619], [1.308, 1.248, 7.394], [0.946, 4.78, 6.611], [2.177, 1.953, 5.011], [3.683, 3.034, 13.862], [8.712, 1.345, 7.718], [4.31, 8.127, 10.691], [7.343, 9.203, 6.658], [6.665, 4.953, 6.117], [3.804, 0.868, 12.23], [1.139, 9.95, 5.53], [0.092, 9.183, 14.296], [3.521, 6.168, 9.442], [8.544, 0.18, 8.842], [5.803, 9.532, 7.049], [6.145, 2.661, 7.588], [0.892, 7.412, 6.269], [7.179, 6.339, 8.276], [3.991, 6.148, 14.706], [1.098, 3.949, 8.927], [9.661, 9.333, 12.988], [2.012, 0.276, 8.506], [4.918, 3.121, 5.273], [0.229, 5.352, 10.976], [10.025, 1.533, 5.429], [1.796, 0.499, 10.056], [0.415, 5.321, 12.589], [2.924, 7.7, 9.825], [3.613, 2.255, 5.784], [3.317, 5.042, 10.543], [1.744, 6.088, 12.99], [1.951, 9.578, 23.14], [8.957, 7.907, 24.271], [0.218, 5.47, 22.662], [0.109, 9.081, 20.742], [8.96, 2.586, 22.109], [8.417, 9.948, 17.072], [8.967, 4.481, 23.168], [3.604, 1.675, 19.07], [5.29, 7.538, 20.342], [7.208, 6.662, 24.399], [5.372, 1.674, 20.069], [8.692, 9.795, 19.291], [5.456, 1.514, 23.845], [0.454, 5.092, 18.145], [7.195, 1.098, 21.9], [3.136, 6.115, 17.604], [9.033, 0.72, 15.631], [3.58, 10.423, 17.957], [3.698, 0.179, 23.678], [7.2, 0.178, 23.689], [5.455, 7.915, 24.264], [3.629, 6.136, 20.648], [3.669, 3.581, 21.544], [0.73, 6.024, 20.73], [2.89, 3.526, 18.685], [3.71, 9.101, 24.981], [10.483, 0.22, 17.796], [8.958, 1.511, 23.861], [0.16, 7.025, 17.163], [3.314, 8.257, 17.834], [1.761, 7.97, 20.736], [3.718, 5.473, 22.661], [6.808, 3.375, 18.267], [1.957, 1.515, 23.843], [6.729, 1.906, 16.066], [1.946, 7.008, 22.464], [7.263, 0.952, 14.287], [3.663, 1.148, 21.924], [7.188, 6.341, 20.677], [6.74, 9.028, 20.608], [1.963, 2.502, 22.051], [5.468, 4.487, 23.158], [0.616, 5.811, 15.615], [0.197, 0.177, 23.688], [5.448, 7.007, 22.458], [3.708, 6.66, 24.402], [6.811, 6.29, 13.485], [0.203, 9.097, 24.989], [4.141, 7.714, 12.238], [7.081, 0.481, 19.925], [7.197, 9.1, 24.989], [9.173, 7.014, 18.968], [1.967, 4.485, 23.159], [0.208, 6.656, 24.408], [7.234, 3.616, 21.531], [7.223, 5.471, 22.66], [0.179, 3.56, 21.55], [3.558, 8.689, 20.073], [8.461, 5.193, 16.588], [5.457, 9.58, 23.129], [5.179, 0.113, 16.494], [4.573, 2.111, 17.221], [10.452, 0.47, 19.807], [8.634, 8.01, 20.498], [5.395, 2.567, 22.06], [1.954, 7.91, 24.269], [9.087, 8.188, 16.646], [8.057, 2.803, 13.879], [0.122, 1.074, 21.893], [8.961, 7.004, 22.463], [8.951, 9.574, 23.143], [2.147, 5.308, 19.168], [1.528, 7.531, 18.823], [6.086, 6.686, 15.917], [0.347, 9.375, 11.803], [8.61, 4.627, 19.012], [2.814, 4.276, 15.947], [2.491, 8.084, 14.152], [5.073, 0.796, 14.528], [4.46, 5.193, 12.557], [4.374, 8.736, 16.099], [6.913, 9.745, 15.598], [5.292, 7.491, 18.375], [9.592, 4.14, 15.192], [1.669, 8.364, 16.502], [8.866, 1.784, 20.031], [5.451, 4.367, 16.196], [6.566, 0.011, 18.026], [9.413, 5.875, 13.125], [0.696, 0.577, 15.712], [8.817, 2.506, 11.739], [1.787, 1.41, 19.993], [0.707, 2.726, 15.89]]}, "structure_after_r2SCAN": {"cell_angstrom": [10.5, 10.5, 30.0], "elements": "Si O Si O O O O Si Si Si O Si Si O O O O O Si O O O Si Si O O Si O O Si Si O Si O O O O O Si O O Si O O O O O Si Si O O O O Si Si O O O O O O Si Si O O O O Si O Si O O O Hf Hf O Hf Hf O Hf Hf O O O O O O O O O Hf Hf Hf O O O O O O O Hf Hf Hf Hf O O O O Hf O O O Hf O O Hf O O O O O Hf O O O O O Hf O O O O Hf O Hf Hf Hf Hf O O O O O Hf O Ac O Ac Ac Ac O Ac O O O Ce O O O O O Ce Ac O O", "tags": "111110010000110110011101010101100001001110000101001011000001110010111011222111211211211111222111121211121212111112122212112122121112111112111221111111111111111111111", "positions_angstrom": [[7.509, 5.261, 9.522], [-0.1, 3.735, 13.226], [5.504, 2.861, 16.903], [4.921, 9.591, 10.587], [7.288, 1.073, 9.559], [4.228, 0.771, 5.957], [3.615, 0.023, 8.312], [-0.021, 5.045, 9.419], [8.544, 1.323, 6.073], [1.654, 8.799, 6.578], [7.317, 7.693, 6.055], [6.32, 3.353, 6.11], [3.406, 1.299, 13.628], [6.623, 3.848, 9.801], [10.498, 6.438, 8.499], [7.612, 6.014, 10.944], [0.31, 1.453, 11.924], [3.289, 8.769, 6.408], [4.272, 9.977, 6.927], [4.982, 6.771, 9.911], [6.198, 1.006, 12.196], [8.938, 4.493, 9.202], [1.027, 1.058, 5.789], [6.236, 2.336, 9.18], [3.034, 5.487, 7.974], [4.959, 1.789, 10.013], [7.544, 6.204, 6.697], [2.244, 0.447, 14.425], [8.376, 9.32, 7.938], [7.885, 6.602, 12.479], [4.956, 0.626, 11.227], [3.107, 3.1, 7.084], [0.102, 6.146, 6.919], [7.594, 2.522, 5.525], [7.888, 10.376, 5.658], [8.364, 8.151, 12.403], [9.104, 5.886, 6.39], [1.35, 9.315, 8.119], [0.461, 0.212, 10.98], [9.664, 0.188, 9.938], [8.545, 0.158, 12.914], [2.081, 4.222, 7.619], [1.308, 1.248, 7.394], [0.946, 4.78, 6.611], [2.177, 1.953, 5.011], [3.371, 2.907, 13.737], [8.712, 1.345, 7.718], [4.22, 8.107, 10.666], [7.343, 9.203, 6.658], [6.665, 4.953, 6.117], [3.573, 0.789, 12.08], [1.139, 9.95, 5.53], [-0.222, 9.108, 14.23], [3.432, 6.18, 9.439], [8.544, 0.18, 8.842], [5.803, 9.532, 7.049], [6.145, 2.661, 7.588], [0.892, 7.412, 6.269], [7.179, 6.339, 8.276], [3.747, 6.074, 14.645], [1.077, 3.94, 8.909], [9.43, 9.302, 12.873], [2.012, 0.276, 8.506], [4.918, 3.121, 5.273], [0.074, 5.219, 10.992], [10.025, 1.533, 5.429], [1.751, 0.476, 10.051], [0.169, 5.211, 12.624], [2.879, 7.738, 9.72], [3.613, 2.255, 5.784], [3.08, 5.09, 10.53], [1.523, 5.896, 13.076], [1.254, 9.281, 23.017], [8.26, 7.61, 24.147], [-0.48, 5.173, 22.539], [-0.527, 8.808, 20.658], [8.257, 2.292, 21.999], [7.926, 9.801, 16.957], [8.269, 4.184, 23.044], [2.964, 1.465, 18.895], [4.654, 7.289, 20.229], [6.51, 6.365, 24.275], [4.69, 1.4, 19.956], [8.073, 9.569, 19.192], [4.758, 1.218, 23.722], [-0.164, 4.87, 17.997], [6.507, 0.807, 21.782], [2.514, 5.926, 17.52], [8.635, 0.564, 15.552], [2.902, 10.274, 17.767], [3.001, -0.118, 23.554], [6.502, -0.118, 23.566], [4.757, 7.618, 24.141], [2.932, 5.889, 20.536], [2.976, 3.295, 21.401], [0.043, 5.732, 20.598], [2.266, 3.294, 18.467], [3.012, 8.804, 24.857], [9.934, 0.003, 17.731], [8.26, 1.214, 23.737], [-0.403, 6.83, 17.042], [2.74, 8.065, 17.717], [1.12, 7.679, 20.609], [3.02, 5.176, 22.537], [6.301, 3.057, 18.276], [1.259, 1.218, 23.719], [6.326, 1.829, 15.957], [1.249, 6.711, 22.34], [6.929, 0.882, 14.208], [2.973, 0.856, 21.82], [6.529, 6.081, 20.567], [6.079, 8.793, 20.456], [1.27, 2.206, 21.915], [4.77, 4.19, 23.034], [0.088, 5.625, 15.521], [-0.501, -0.12, 23.564], [4.75, 6.71, 22.335], [3.01, 6.363, 24.278], [6.606, 6.266, 13.386], [-0.494, 8.8, 24.866], [3.935, 7.719, 12.198], [6.442, 0.275, 19.77], [6.499, 8.803, 24.866], [8.543, 6.838, 18.852], [1.269, 4.188, 23.036], [-0.49, 6.359, 24.284], [6.533, 3.322, 21.439], [6.525, 5.174, 22.537], [-0.53, 3.277, 21.427], [2.917, 8.44, 19.96], [7.95, 5.054, 16.516], [4.759, 9.283, 23.005], [4.673, -0.044, 16.322], [4.105, 1.91, 17.108], [9.822, 0.207, 19.72], [7.983, 7.786, 20.383], [4.698, 2.268, 21.935], [1.256, 7.613, 24.146], [8.552, 8.033, 16.509], [7.792, 2.725, 13.849], [-0.548, 0.794, 21.788], [8.263, 6.707, 22.339], [8.254, 9.277, 23.02], [1.533, 5.049, 19.013], [0.882, 7.316, 18.702], [5.784, 6.595, 15.878], [0.212, 9.31, 11.77], [8.069, 4.418, 18.992], [2.463, 4.172, 15.747], [2.226, 8.026, 14.033], [4.736, 0.675, 14.39], [4.292, 5.128, 12.517], [3.896, 8.583, 16.042], [6.468, 9.64, 15.467], [4.696, 7.257, 18.284], [9.189, 3.967, 15.202], [1.146, 8.174, 16.387], [8.226, 1.517, 19.94], [4.998, 4.237, 16.235], [6.014, -0.174, 17.867], [9.2, 5.851, 13.088], [0.322, 0.375, 15.66], [8.753, 2.42, 11.722], [1.141, 1.224, 19.891], [0.351, 2.458, 15.804]]}, "run_times": ["melt and quench of 2 cells with the learned potential PET-MAD, 64 runs (165 atoms): 2,107 to 7,137 s each on 4 vCPUs (AMD EPYC, Intel Xeon).", "r²SCAN relaxation, 128 runs (165 atoms): 450 to 18,720 s each on 16 vCPUs (AMD EPYC, Intel Xeon).", "HSE06 single point, 4 runs (165 atoms): 809 to 3,202 s each on 16 vCPUs (AMD EPYC, Intel Xeon)."]}